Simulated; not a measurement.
{"formula": "Hf2Zn3Ga", "space_group": "Pmm2", "property": "Bader charges", "method": {"name": "r²SCAN, with Bader's analysis of the density", "program": "our DFT code", "known_error": "In our tests on over 100 crystals, our DFT code's and VASP's mean charges of an element differed by 0.01 e in the median, and by about 0.3 e at most, in perchlorates, where our DFT code's match a calculation with all the electrons."}, "notes": ["A Bader charge is not an oxidation state: in a salt it's usually smaller, and in an alloy it also counts how the atoms share the space.", "Our own script averages the atoms' charges, and gives any maximum of the density on a bond between two like atoms of a non-metal or metalloid to those atoms.", "Electrons between the atoms, as in an electride, count as an atom's unless the density has a maximum there.", "The values leave out spin–orbit coupling."], "values": {"mean_charges_e": {"Hf": 1.34, "Zn": -0.62, "Ga": -0.8}, "mean_basin_volumes_Å3": {"Hf": 15.5, "Zn": 16.6, "Ga": 18.4}}, "structure": {"cell": {"a": 3.154, "b": 4.264, "c": 7.374}, "sites": [["Hf", "1a", 0, 0, 0], ["Hf", "1b", 0, 0.5, 0.4982], ["Zn", "1c", 0.5, 0, 0.3363], ["Zn", "1c", 0.5, 0, 0.6676], ["Zn", "1d", 0.5, 0.5, 0.8287], ["Ga", "1d", 0.5, 0.5, 0.1645]], "relaxed_in": "r²SCAN", "starting_structure": "a calculated one from the Alexandria database"}, "ground_state": {"method": "r²SCAN", "program": "our DFT code", "energy_above_hull_meV_per_atom": 6, "magnetic_order": "none"}, "notes_on_the_results": {"notes": ["The remaining notes are on the crystal's structure and ground state.", "The crystal lies 6 meV per atom above another structure of this formula, one from Alexandria in space group Fmmm."]}, "run_times": {"this_property": ["Our DFT code, r²SCAN single point with Bader charges (6 atoms, 880 k-points): 40 s on 4 vCPUs (AMD EPYC)."]}}